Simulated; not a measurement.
{"material": "amorphous B₄₄Si₃₉Ge₁₇ oxide", "nominal_atomic_percent": {"B": 15.83, "Ge": 6.12, "O": 64.03, "Si": 14.03}, "how_its_cells_were_made": "The learned potential PET-MAD-S 1.6 cooled 6 melts of about 100 atoms (starting temperature 3900 to 4500 K) at 110 to 120 K/ps, with its pressure corrected to DFT's, to 45% of their starting temperature, and then to 300 K in a few ps. VASP, in r²SCAN+rVV10 without spin, then relaxed each glass's atoms and volume at 0 K. Springs kept the hot anions from pairing. So fast a quench leaves more disorder than a real glass has, and the composition may really crystallise or unmix.", "cell": "Number 5 of 6. One cell's values scatter about the glass's.", "atoms_in_the_cell": {"B": 16, "Ge": 6, "O": 64, "Si": 14}, "structure": {"method": "A learned potential's quench, last relaxed in r²SCAN+rVV10 by our DFT code.", "cubic_cell_side_angstrom": 11.509, "positions_angstrom": {"B": [[11.44, 3.67, 3.52], [9.14, 1.3, 6.68], [4.84, 11.13, 5.02], [9.67, 10.37, 3.29], [6.09, 7.11, 6.34], [11.03, 5.56, 5.19], [1.56, 11.39, 5.24], [2.45, 4.71, 6.33], [6.18, 3.3, 7.8], [8.3, 10.67, 7.55], [8.16, 8.45, 6.5], [1.33, 0.93, 1.26], [3.8, 6.7, 5.66], [0.04, 7.47, 1.49], [5.62, 1.74, 6.09], [4.91, 1.53, 0.4]], "Ge": [[3.1, 2.35, 4.98], [9.95, 7.12, 9.27], [10.05, 8.02, 4.62], [3.6, 0.75, 2.56], [7.05, 5.98, 8.67], [10.13, 2.7, 9.02]], "O": [[0.5, 4.32, 2.47], [1.72, 5.23, 7.36], [1.11, 8.07, 2.11], [3.47, 7.2, 0.99], [5.25, 4.22, 10.67], [11.36, 3.65, 8.26], [10.79, 5.65, 6.53], [4.43, 0.44, 1.05], [11.4, 6.23, 8.97], [9.72, 1.84, 5.56], [7.45, 3.95, 0.6], [5.61, 0.4, 5.87], [2.96, 6.11, 3.0], [6.74, 6.55, 10.32], [8.63, 6.59, 8.21], [5.34, 2.58, 1.19], [0.24, 6.31, 0.81], [3.53, 5.38, 5.87], [9.1, 1.97, 7.86], [2.9, 4.48, 0.83], [7.04, 4.28, 8.21], [2.85, 3.26, 10.03], [9.22, 1.86, 0.45], [5.84, 6.68, 7.62], [3.27, 8.79, 3.3], [2.85, 7.69, 5.63], [7.7, 9.47, 7.28], [9.51, 8.4, 6.22], [9.85, 4.39, 1.07], [9.76, 0.22, 3.42], [7.31, 7.56, 5.94], [2.06, 1.95, 0.68], [9.75, 10.83, 11.13], [0.06, 0.64, 0.9], [7.91, 8.98, 10.5], [8.63, 10.95, 8.85], [8.59, 0.04, 6.55], [4.9, 3.16, 8.32], [8.71, 9.83, 2.45], [2.08, 3.51, 5.76], [4.4, 9.91, 5.46], [10.22, 8.85, 9.3], [5.1, 7.06, 5.42], [10.89, 1.44, 9.97], [0.3, 0.36, 5.16], [8.77, 7.44, 3.56], [4.87, 1.64, 10.54], [10.32, 8.05, 1.53], [11.21, 6.72, 4.46], [9.16, 3.7, 10.09], [4.71, 2.61, 5.57], [1.79, 10.05, 5.15], [4.63, 11.49, 3.71], [7.67, 7.63, 1.19], [10.55, 9.57, 3.99], [11.28, 2.32, 3.46], [2.62, 0.73, 5.47], [3.21, 2.35, 3.24], [0.58, 3.94, 11.31], [1.96, 0.16, 2.21], [11.05, 4.32, 4.65], [6.57, 2.34, 6.89], [5.25, 5.2, 1.61], [9.28, 6.74, 10.84]], "Si": [[5.85, 4.03, 0.66], [10.34, 0.82, 11.37], [9.14, 9.9, 9.97], [2.65, 7.63, 2.37], [8.91, 3.44, 0.17], [11.41, 4.77, 1.04], [2.09, 3.4, 11.45], [3.69, 5.67, 1.58], [3.1, 9.12, 4.89], [4.46, 3.06, 9.85], [8.83, 8.22, 2.15], [7.84, 7.46, 11.1], [0.17, 5.16, 7.79], [10.63, 1.17, 4.41]]}}, "density": {"method": "The volume that VASP's r²SCAN+rVV10 gave after the learned potential's quench.", "known_error": "It was 4% from the measured density (root mean square) in 45 oxide glasses and dense films.", "caution": "Some of these results are doubtful; see the notes after them.", "g_per_cm3": 2.21, "notes_on_the_results": {"caution": ["In this cell, 12% of the volume lies over 2.2 Å from any atom, where another cell of this glass has 4%. Such holes can put the density, the conductivity and the dielectric constants far under a dense film's."]}}, "thermal_conductivity": {"method": "Calculated by the harmonic theory of Allen and Feldman, in r²SCAN+rVV10 without spin, by our plane-wave PAW DFT code. That relaxed the cell's atoms again at its volume, to 0.003 eV/Å, and found its force constants by perturbation theory, at 500 eV and Γ. They were interpolated to 4×4×4 wavevectors, with the long-ranged forces of the Born charges. A mode's diffusivity sums its couplings to the others by the heat flux, and we gave that sum's delta function a Gaussian's standard deviation of 1.7 meV, which is four spacings of the lower half of the modes. The modes have Bose–Einstein statistics, and the structure is frozen at every temperature. Anharmonicity, the long free paths of sound waves, any electrons' heat and a film's interfaces are left out.", "known_error": "It usually reads low, and it failed its check on films. For about 55 bulk oxide glasses at room temperature, it gave a median 0.8 of the measured value, and 0.65 to 1.1 for eight in ten. About a quarter of those were measured as diffusivities, which we multiplied by our own heat capacities. For 19 oxide and nitride films the median was 0.8 too, but that range was 0.5 to 1.6, and it predicted the changes between one laboratory's films no better than assuming none. In–Zn and In–Ga–Zn oxides read 0.45 to 0.75, and no oxide of Hf or Zr could be checked. Other temperatures are nearly unchecked, and the cold values can be much lower still, as Si₃N₄'s was at 100 K.", "at_300_k_w_per_m_k": 0.516, "along_x_y_and_z_at_300_k_w_per_m_k": [0.473, 0.62, 0.455], "by_temperature_w_per_m_k": {"100 K": 0.281, "150 K": 0.368, "200 K": 0.43, "250 K": 0.478, "300 K": 0.516, "400 K": 0.574, "500 K": 0.616, "600 K": 0.646}}, "dielectric_response": {"method": "Perturbation theory in r²SCAN+rVV10 by our DFT code, on a shifted 2×2×2 mesh, with the ions' part from the harmonic modes at Γ. One soft mode can dominate that part in a cell.", "known_error": "These weren't themselves checked against measurements. In 356 oxide cells both constants were a median 2% above those of a method in VASP, whose static constant erred by about 25% against measured oxides. That one was 1.6 to 1.8 times too high for five of nine films with much La or Zr, and only 0.4 to 0.6 of the four highest measured constants, those of Nb₂O₅, SrTa₂O₆, LaLuO₃ and a bismuth borate.", "electronic_dielectric_constant": 2.11, "static_dielectric_constant": 3.51, "mean_born_charges_e": {"B": 2.23, "Ge": 3.06, "O": -1.53, "Si": 3.11}}, "run_times": ["r²SCAN+rVV10 relaxation, perturbation theory with a field and Allen–Feldman sums in our DFT code (100 atoms): 657 s on 16 vCPUs (AMD EPYC)."]}